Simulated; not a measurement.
{"formula": "ZrMoO4", "space_group": "I4_1/amd", "property": "magnetocrystalline anisotropy and orbital moments", "method": {"name": "r²SCAN with spin–orbit coupling, in the projected form, by second variation, and then self-consistently", "program": "dft", "known_error": "Our tests hardly cover such a crystal, and so don't give its error. r²SCAN has no unique form for spins that can tilt. On 60 random magnets with small cells, in the DFT code but with older PAW data and coarser k-meshes, the spin–orbit part in its multicollinear form, which we trust less, differed from the projected form's by a median of 21%, and had the other sign for 6."}, "notes": ["These values belong to the calculated collinear order, which may well not be the real one, and another order would have others.", "The anisotropy field is 2K/M, the magnetic hardness is √(K/μ₀M²), and the bound on the energy product is for a coercivity as large as that field.", "With 4d and 5d ions we have set three insulators against measurements, whose sizes are uncertain by a factor of two or three. For SrRu₂O₆ and NaOsO₃ r²SCAN gave the measured easy axis, but a smaller size, by up to about five times, or fifteen with canting left out. For (NH₄)₂ReF₆, with rubidium standing in for its ammonium, it gave about twice the size that a powder's susceptibility suggests, and the other sign.", "The anisotropy is for 0 K, and includes the dipolar energy. We haven't tested the orbital moments against measurements.", "The remaining notes are on the crystal's structure and ground state.", "The gap in r²SCAN+U may be too narrow, but a U on Mo or W can also open a gap in a crystal that is really a metal.", "r²SCAN+U can choose the wrong magnetic order, or give one to a crystal that really has none."], "caution": "Some of these results are doubtful; see the notes after them.", "structure": {"origin_choice": 2, "cell": {"a": 5.018, "c": 10.034}, "sites": [["Zr", "4a", 0, 0.75, 0.125], ["Mo", "4b", 0, 0.25, 0.375], ["O", "16f", 0.2562, 0, 0]], "relaxed_in": "r²SCAN+U (U = 2.7 eV on Mo)", "starting_structure": "a calculated one from the Alexandria database"}, "values": {"anisotropy_constant_MJ_per_m3": 0.43, "anisotropy_energy_meV_per_magnetic_atom": 0.17, "easy_axis": "c", "direction_is_clear_of_the_known_error": null, "anisotropy_field_T": 2.9, "magnetic_hardness_parameter": 1.99, "bound_on_the_energy_product_kJ_per_m3": 27, "spin_magnetisation_T": 0.37, "orbital_moments_μB": {"spins along c": {"Mo": -0.067, "O": 0.002}, "spins along a": {"Mo": -0.063, "O": 0.002}}}, "ground_state": {"method": "r²SCAN+U", "program": "dft", "energy_above_hull_meV_per_atom": 46, "magnetic_order": "ferromagnetic"}, "notes_on_the_results": {"notes": ["These values may be far off, even in sign, since it is an insulator whose Mo has 2 of one spin's d orbitals, and none of the other's, over 80% full.", "Spin–orbit coupling is added to the collinear state by second variation, and then self-consistently. In r²SCAN the spin moments within atomic spheres are Mo 1.27 μB. This calculation leaves out the U, so its moments and gap differ from the ground state's. Without spin–orbit coupling, and on a rough k-mesh, the gap is about 1.8 eV. With the coupling, the narrowest in the self-consistent runs is 1.76 eV.", "The easy axis comes out as c. Spins at right angles to it, along a, cost 0.170 meV per magnetic atom more, so K = 0.43 MJ/m³. In our tests on insulators semilocal functionals have missed by as much as this K, so which direction is easiest is in some doubt.", "In meV per magnetic atom, the energy along a less that along c is made of +0.168 from spin–orbit coupling in second variation, −0.001 from making it self-consistent and +0.003 from the dipolar fields between the atoms (without a sample's shape). Half the change in each element's spin–orbit energy is Zr −0.012, Mo +0.182, O +0.002. That splits what two elements cause together equally between them, and would add up to the first part if second order were exact.", "Orbital moments are means over a site's atoms, projected on orthogonalised (Löwdin) atomic orbitals, in second variation, and positive where parallel to the atom's spin.", "The dipolar part is summed over the spin density of the run without spin–orbit coupling. It leaves out each atom's field on itself, taking an atom to be all the points that lie nearest to it.", "In its projected form, r²SCAN sees the spin density only along the direction that is being tested, so a tilt of the spins away from that direction has no exchange field.", "The finest k-mesh has 600 points, with a smearing of 0.05 eV. The directions are compared by their free energies at that smearing. The PAW data and the cutoff, of 594 eV, are the defaults of the DFT code.", "The remaining notes are on the crystal's structure and ground state.", "The gap depends on the magnetic order: on the k-points of the final runs in r²SCAN+U, an order with opposed spins at +1.4 meV per Mo has a gap about 0.4 eV wider than the given order's."]}, "run_times": {"this_property": ["r²SCAN single point (12 atoms, 75 k-points, spin-polarised): 10 s on 8 vCPUs (Intel Xeon).", "NumPy and SciPy, dipolar sum over the spin density: 9 s on 8 vCPUs (Intel Xeon).", "r²SCAN single point with force-theorem magnetic anisotropy, continued from the converged state (12 atoms, 75 k-points, 600-point k-mesh for the non-self-consistent bands, spin-polarised): 71 s on 8 vCPUs (Intel Xeon).", "r²SCAN+SOC single point, 2 runs (12 atoms, 600 k-points, non-collinear): 3.1 to 5.4 min each on 8 vCPUs (Intel Xeon).", "Together these used 80 vCPU-minutes."]}}